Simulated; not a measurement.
{"formula": "Mg2Sn", "space_group": "Fm-3m", "property": "the elastic constants, and the bulk, shear and Young's moduli", "method": {"name": "small strains, starting from the crystal as relaxed in LDA", "program": "our DFT code", "run_in": "LDA", "as_run": ["Our DFT code strained the relaxed crystal, in LDA."], "in_general": "The cell is strained slightly along each independent direction, its atoms are relaxed, and the elastic constants are read from the stresses, in the ground state's own method and magnetic order. The moduli are Hill's means for a dense polycrystal at 0 K. They say how a perfect crystal gives at first, and nothing of when it yields or breaks. Our DFT code, VASP or ABINIT gives the forces and stresses, and our own scripts fit the constants to them. Outside our DFT code they also relax the atoms, and they correct VASP's stress for its cutoff."}, "notes": ["Our DFT code strained the relaxed crystal, in LDA."], "structure": {"cell": {"a": 6.663}, "sites": [["Mg", "8c", 0.25, 0.25, 0.25], ["Sn", "4a", 0, 0, 0]], "relaxed_in": "LDA", "starting_structure": "a measured one from the Crystallography Open Database"}, "values": {"bulk_modulus_in_GPa": 47, "shear_modulus_in_GPa": 32, "Young's_modulus_in_GPa": 78}, "notes_on_the_results": {"notes": ["Elastic constants in GPa (atoms relaxed under strains of about 2%): C₁₁ = 82.8, C₁₂ = 29.1, C₄₄ = 35.9.", "A polycrystal, by Hill's mean: bulk modulus 47.0 GPa, shear modulus 32.0 GPa, Young's modulus 78.2 GPa, Poisson's ratio 0.22."]}, "run_times": {"this_calculation": ["Our DFT code, LDA relaxation in a fixed cell for the elastic constants, 2 runs (3 atoms, 16×16×16 k-mesh, 3 steps): 6 to 14 s each on 16 vCPUs (AMD EPYC)."]}}